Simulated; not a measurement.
{"formula": "BaCuSb", "space_group": "P6_3/mmc", "property": "pair of antisites", "of": {"defect": "Cu and Sb on each other's sites", "charge": 0}, "method": {"name": "r²SCAN+rVV10 supercell, relaxed in a fixed cell", "program": "dft", "known_error": "It wasn't checked against measurement; in our tests larger cells changed it by up to 0.52 eV, and may change it by more where the two atoms aren't neighbours or leave their sites."}, "notes": ["Two nearby atoms of unlike elements, from among Ba, Cu and Sb, were exchanged in a supercell of 54 atoms that repeats every 9.5 Å, and all atoms were relaxed in the fixed cell.", "The values leave out spin–orbit coupling."], "caution": "The crystal's structure or ground state is in some doubt; see the notes after the results.", "structure": {"cell": {"a": 4.572, "c": 9.517}, "sites": [["Ba", "2a", 0, 0, 0], ["Cu", "2c", "1/3", "2/3", 0.25], ["Sb", "2d", "1/3", "2/3", 0.75]], "relaxed_in": "r²SCAN+rVV10", "starting_structure": "a calculated one from the Materials Project"}, "values": {"energy_to_exchange_two_nearby_atoms_eV": 2.46}, "ground_state": {"method": "r²SCAN+rVV10", "program": "dft", "energy_above_hull_meV_per_atom": 0, "magnetic_order": "none"}, "notes_on_the_results": {"notes": ["The cheapest pair that stays exchanged is Cu–Sb (2.64 Å), whose exchange takes 2.46 eV.", "The mean distance to the atoms that were nearest to each site goes from 2.64 to 2.86 Å with Sb on Cu's site (2 Sb and 1 Cu, which end at 2.55 to 3.01 Å) and from 2.64 to 2.50 Å with Cu on Sb's site (1 Sb and 2 Cu).", "A learned potential (PET-OMat) gave DFT its first guesses, and found no other low minimum by pushing the atoms around this pair, leaving aside any in which it goes back. Also relaxed: Ba–Cu (5.79 Å) from a pushed guess, 2.43 eV higher; Ba–Cu (5.79 Å) from its first guess, 2.63 eV higher. Part of that comparison is only on the relaxation's coarser k-points. Ba–Cu (3.55 Å) doesn't count, since on relaxing one of the two atoms goes back to its own site. But the exchange of Ba–Cu (3.55 Å) then leaves another defect, with an atom of Cu 2.0 Å from the nearest Cu site. That takes only about 1.9 eV, on the relaxation's k-points and with no further check, so the crystal may disorder more easily than its swap suggests. A further pair was relaxed only with that potential, which puts Ba–Sb (3.55 Å) higher, though it can misrank them.", "The remaining notes are on the crystal's structure and ground state.", "The ground state's bands, in r²SCAN+rVV10, touch or overlap only slightly, and that functional can close a real gap."]}, "run_times": {"this_property": ["The learned potential PET-OMat, relaxations of a supercell with an antisite pair, 2 runs (54 atoms): 35 s (3 defect positions) and 70 s (1 defect position) on 16 vCPUs.", "r²SCAN+rVV10 relaxation in a fixed cell, 6 runs (54 atoms, 12 k-points): from 34 s (5 steps) to 2.5 min (19 steps) on 16 vCPUs, summing to 8.3 min.", "r²SCAN+rVV10 single point, 10 runs (54 atoms): from 51 s (12 k-points, spin-polarised) to 5.5 min (150 k-points) on 16 vCPUs, summing to 20 min.", "r²SCAN+rVV10 single point, 2 runs (6 atoms): 7 s (108 k-points) and 19 s (1,350 k-points) on 4 vCPUs (AMD EPYC).", "Together these used 8.0 vCPU-hours.", "Its runs, timed or not, include those on the perfect crystal."]}}